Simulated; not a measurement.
{"material": "amorphous B₀.₆Ga₀.₄O₁.₅ on GaP", "family": "amorphous insulators on silicon, germanium and other cubic channels", "design": {"channel": "GaP", "host": "B", "guest": "Ga", "share": 0.4, "nitrogen": 0}, "what": "one cell of amorphous B₀.₆Ga₀.₄O₁.₅", "formula": "Ga20B30O75", "method": "Quenched from the melt with the learned potential PET-MAD, which also gave the vibrations, and relaxed with its cell in r²SCAN (our DFT code). The gap with vibrations is from one snapshot, so its difference from the gap at rest is noisy. A gap is at Γ. It passes over one filled level for every 20 anions, and up to as many empty ones that are spread over fewer than ten atoms. The optical permittivity is from r²SCAN in VASP.", "check_against_measurements": {"summary": "This method failed its check, against internal photoemission from one group on 12 channels and photoemission from seven groups on silicon. Between channels, a change in the insulator's conduction edge over the channel's valence edge was 0.68 eV off (root mean square), where 0.5 was allowed and predicting no change gives 0.70. A change of insulator was 0.69 eV off for electrons, against 0.64, and 0.87 for holes, against 0.92. Without silica, both were about twice as far off as predicting no change. Against internal photoemission, the conduction edges of insulators other than silica lay 0.5 eV too low on silicon, on average, and 0.5 eV too high on germanium. Barriers for holes were 0.7 eV too high on average, and Al₂O₃'s and HfO₂'s on silicon 0.9 to 2.3 eV too high. Nine of the alloy channels weren't compared, SiGe among them. The channel's gap, which the barrier for electrons subtracts, is unchecked, as are the density, the permittivity and the bonds.", "properties": {}}, "caveats": ["By our own rule, a cell is partly crystallised if its cations' strongest Bragg peak is over half a perfect crystal's. Glassy ones have 0.15 to 0.4 of it, and some lie between.", "The hybrid's gaps of these glasses can miss those of real films by about 2 eV either way. Silica's is 9.9 eV against a measured 8.9 (Afanas'ev and Stesmans, 2000)."], "quench_ps": 14.4, "partly_crystallised": false, "density_g_cm3": 2.809, "optical_permittivity_zz": 2.365, "gap_ev": {"r2scan": 4.204, "hse06": 5.426, "dielectric_dependent_pbe0": 8.02, "dielectric_dependent_pbe0_with_vibrations": 7.696}, "cations": {"B": {"anions_around": 3.0, "median_bond_angstrom": 1.368}, "Ga": {"anions_around": 4.55, "median_bond_angstrom": 1.89}}, "largest_force_left_ev_angstrom": 0.064, "structure_from_learned_potential": {"lattice_angstrom": [[12.143, 0.0, 0.0], [0.0, 12.143, 0.0], [0.0, 0.0, 12.143]], "sites_fractional": [["B", 0.0564, 0.41, 0.4817], ["O", 0.4305, 0.036, 0.8084], ["O", 0.971, 0.343, 0.4523], ["O", 0.47, 0.238, 0.1624], ["Ga", 0.7149, 0.1753, 0.9035], ["B", 0.2273, 0.7781, 0.3384], ["O", 0.1366, 0.1677, 0.4569], ["Ga", 0.5437, 0.2293, 0.5598], ["Ga", 0.525, 0.3531, 0.2518], ["B", 0.1818, 0.1552, 0.8563], ["Ga", 0.3217, 0.1831, 0.1661], ["O", 0.2294, 0.4073, 0.2348], ["O", 0.2964, 0.0098, 0.6635], ["O", 0.4084, 0.3238, 0.9407], ["O", 0.5758, 0.3602, 0.619], ["B", 0.7793, 0.6512, 0.034], ["B", 0.5604, 0.1619, 0.1605], ["O", 0.8779, 0.5999, 0.7451], ["B", 0.9981, 0.4744, 0.2128], ["Ga", 0.9151, 0.9447, 0.5945], ["O", 0.7621, 0.7539, 0.0372], ["Ga", 0.6392, 0.4931, 0.0768], ["O", 0.9541, 0.6895, 0.3354], ["O", 0.8156, 0.2744, 0.3649], ["O", 0.8514, 0.2217, 0.5538], ["O", 0.9406, 0.8583, 0.4442], ["O", 0.5633, 0.0738, 0.0961], ["Ga", 0.9297, 0.9067, 0.8212], ["O", 0.3769, 0.932, 0.1282], ["O", 0.2368, 0.058, 0.8383], ["Ga", 0.7383, 0.1208, 0.5833], ["O", 0.463, 0.6194, 0.5321], ["O", 0.0624, 0.5687, 0.2227], ["B", 0.223, 0.4483, 0.3371], ["O", 0.4433, 0.4746, 0.2167], ["O", 0.6741, 0.7005, 0.3279], ["O", 0.5896, 0.3965, 0.9781], ["O", 0.0824, 0.1566, 0.6434], ["O", 0.0806, 0.6591, 0.6105], ["B", 0.0757, 0.1223, 0.5363], ["Ga", 0.2513, 0.1003, 0.3919], ["O", 0.6457, 0.1575, 0.4661], ["O", 0.3119, 0.5184, 0.3652], ["Ga", 0.7267, 0.1456, 0.3389], ["B", 0.1525, 0.3422, 0.1815], ["B", 0.886, 0.1172, 0.047], ["Ga", 0.9476, 0.9967, 0.3675], ["B", 0.0362, 0.1135, 0.7366], ["B", 0.5213, 0.3141, 0.9493], ["Ga", 0.5344, 0.0029, 0.6947], ["O", 0.235, 0.5436, 0.5845], ["O", 0.5923, 0.7141, 0.8695], ["O", 0.0713, 0.1577, 0.835], ["O", 0.5464, 0.8247, 0.1549], ["O", 0.3048, 0.9881, 0.4695], ["O", 0.566, 0.2122, 0.9209], ["B", 0.3214, 0.0339, 0.7692], ["O", 0.6585, 0.0346, 0.8725], ["O", 0.7859, 0.8816, 0.8488], ["B", 0.8799, 0.2789, 0.4636], ["B", 0.8122, 0.345, 0.7696], ["O", 0.6384, 0.1982, 0.2322], ["O", 0.0517, 0.4703, 0.5757], ["O", 0.7726, 0.2458, 0.7825], ["O", 0.2796, 0.8594, 0.2804], ["B", 0.0142, 0.9712, 0.9945], ["B", 0.3975, 0.5465, 0.286], ["O", 0.6505, 0.606, 0.5815], ["B", 0.1258, 0.559, 0.592], ["B", 0.5423, 0.6506, 0.5999], ["O", 0.034, 0.8883, 0.9238], ["O", 0.88, 0.4143, 0.8307], ["O", 0.8072, 0.0249, 0.342], ["O", 0.9601, 0.031, 0.7315], ["Ga", 0.7255, 0.6333, 0.4449], ["O", 0.4272, 0.6529, 0.2964], ["Ga", 0.6035, 0.7641, 0.0111], ["O", 0.6055, 0.1328, 0.6693], ["B", 0.0266, 0.0507, 0.1687], ["B", 0.8584, 0.4945, 0.7519], ["O", 0.282, 0.0513, 0.2418], ["Ga", 0.4948, 0.0641, 0.957], ["Ga", 0.94, 0.6864, 0.6418], ["O", 0.5324, 0.7257, 0.683], ["O", 0.0558, 0.0251, 0.2733], ["B", 0.3104, 0.9434, 0.2187], ["O", 0.4023, 0.2052, 0.5161], ["B", 0.4732, 0.8887, 0.0963], ["B", 0.3562, 0.9841, 0.5671], ["O", 0.5796, 0.6308, 0.0962], ["B", 0.0517, 0.6641, 0.2816], ["O", 0.1881, 0.246, 0.1382], ["B", 0.5792, 0.768, 0.7751], ["O", 0.8578, 0.6932, 0.5031], ["O", 0.8015, 0.1843, 0.023], ["O", 0.9196, 0.0348, 0.9746], ["O", 0.2605, 0.7469, 0.4384], ["B", 0.9216, 0.7507, 0.4232], ["O", 0.4925, 0.3225, 0.3934], ["O", 0.3291, 0.2233, 0.3368], ["B", 0.6936, 0.9351, 0.834], ["O", 0.0453, 0.378, 0.1752], ["O", 0.8904, 0.4818, 0.2371], ["O", 0.4631, 0.952, 0.577], ["O", 0.781, 0.5471, 0.0301], ["Ga", 0.5573, 0.6936, 0.238], ["O", 0.6081, 0.8831, 0.7685], ["O", 0.7731, 0.9809, 0.6059], ["O", 0.0001, 0.0399, 0.5082], ["B", 0.4062, 0.2528, 0.4144], ["O", 0.9427, 0.8282, 0.6881], ["O", 0.1403, 0.4258, 0.4075], ["B", 0.3355, 0.2379, 0.9458], ["O", 0.138, 0.7332, 0.2849], ["O", 0.5049, 0.8983, 0.987], ["O", 0.3595, 0.1438, 0.0081], ["O", 0.7426, 0.4799, 0.4366], ["Ga", 0.7822, 0.4104, 0.3024], ["O", 0.6589, 0.4215, 0.2126], ["Ga", 0.6767, 0.4495, 0.5729], ["Ga", 0.3192, 0.6245, 0.4943], ["O", 0.077, 0.9931, 0.0848], ["O", 0.9404, 0.122, 0.1467], ["O", 0.7916, 0.4254, 0.6796], ["O", 0.2371, 0.2462, 0.8923]]}, "structure_after_r2scan": {"lattice_angstrom": [[11.626, 0.295, 0.347], [0.295, 12.615, -0.079], [0.347, -0.079, 11.783]], "sites_fractional": [["B", 0.0613, 0.4335, 0.4807], ["O", 0.4467, 0.051, 0.8051], ["O", 0.9844, 0.3621, 0.4506], ["O", 0.467, 0.2488, 0.1588], ["Ga", 0.7221, 0.1688, 0.8939], ["B", 0.222, 0.7893, 0.3143], ["O", 0.1325, 0.1294, 0.4749], ["Ga", 0.5226, 0.2566, 0.5871], ["Ga", 0.5207, 0.3547, 0.2552], ["B", 0.1731, 0.1285, 0.8651], ["Ga", 0.3193, 0.1867, 0.1759], ["O", 0.244, 0.4141, 0.2264], ["O", 0.3277, 0.0074, 0.6529], ["O", 0.3881, 0.3128, 0.929], ["O", 0.5314, 0.3926, 0.6332], ["B", 0.8165, 0.5673, 0.9882], ["B", 0.5608, 0.1707, 0.1662], ["O", 0.8495, 0.5809, 0.7389], ["B", 0.9982, 0.4967, 0.2172], ["Ga", 0.8799, 0.9391, 0.6194], ["O", 0.8302, 0.6656, 0.9746], ["Ga", 0.6287, 0.4784, 0.0778], ["O", 0.9573, 0.715, 0.3304], ["O", 0.8397, 0.2823, 0.3556], ["O", 0.8831, 0.2244, 0.5444], ["O", 0.8992, 0.8593, 0.4607], ["O", 0.5735, 0.088, 0.0961], ["Ga", 0.8862, 0.8834, 0.8556], ["O", 0.4148, 0.9302, 0.1254], ["O", 0.2424, 0.0424, 0.8329], ["Ga", 0.7458, 0.1677, 0.6054], ["O", 0.4562, 0.6494, 0.52], ["O", 0.0668, 0.5832, 0.2163], ["B", 0.2366, 0.466, 0.3271], ["O", 0.468, 0.4871, 0.2001], ["O", 0.6791, 0.7088, 0.3284], ["O", 0.5541, 0.4066, 0.9752], ["O", 0.0731, 0.114, 0.6708], ["O", 0.0584, 0.6769, 0.6312], ["B", 0.0666, 0.0886, 0.5584], ["Ga", 0.2657, 0.0866, 0.4012], ["O", 0.6583, 0.2266, 0.4884], ["O", 0.3179, 0.5427, 0.3446], ["Ga", 0.7297, 0.1702, 0.3558], ["B", 0.1564, 0.3547, 0.1852], ["B", 0.8871, 0.0951, 0.0474], ["Ga", 0.933, 0.9902, 0.3856], ["B", 0.02, 0.0741, 0.7666], ["B", 0.5053, 0.3174, 0.9458], ["Ga", 0.5878, 0.0203, 0.696], ["O", 0.2274, 0.5709, 0.5803], ["O", 0.5949, 0.7091, 0.8602], ["O", 0.0557, 0.1142, 0.867], ["O", 0.5901, 0.8161, 0.1135], ["O", 0.3639, 0.9902, 0.4534], ["O", 0.5706, 0.2221, 0.9236], ["B", 0.3414, 0.0333, 0.763], ["O", 0.6657, 0.0363, 0.8593], ["O", 0.74, 0.8639, 0.9293], ["B", 0.9036, 0.2875, 0.4553], ["B", 0.8261, 0.3324, 0.7453], ["O", 0.6246, 0.2013, 0.2531], ["O", 0.0402, 0.4982, 0.5737], ["O", 0.7925, 0.2341, 0.7637], ["O", 0.2858, 0.8668, 0.2676], ["B", 0.0033, 0.9294, 0.0062], ["B", 0.4105, 0.5652, 0.2629], ["O", 0.6387, 0.6115, 0.5877], ["B", 0.1126, 0.5838, 0.5964], ["B", 0.5292, 0.67, 0.5995], ["O", 0.0118, 0.8461, 0.934], ["O", 0.9041, 0.3955, 0.7923], ["O", 0.7939, 0.0421, 0.3602], ["O", 0.9363, 0.0008, 0.7616], ["Ga", 0.718, 0.6284, 0.4415], ["O", 0.4353, 0.6679, 0.2646], ["Ga", 0.6766, 0.7325, 0.9849], ["O", 0.5976, 0.1703, 0.688], ["B", 0.0243, 0.0232, 0.173], ["B", 0.8533, 0.4779, 0.7311], ["O", 0.2922, 0.0501, 0.2372], ["Ga", 0.497, 0.0848, 0.9563], ["Ga", 0.9053, 0.6861, 0.6529], ["O", 0.5162, 0.7464, 0.6816], ["O", 0.0481, 0.002, 0.2811], ["B", 0.3299, 0.9461, 0.2102], ["O", 0.3907, 0.2177, 0.5272], ["B", 0.5149, 0.8922, 0.0748], ["B", 0.4066, 0.9923, 0.5584], ["O", 0.6277, 0.6233, 0.0888], ["B", 0.0551, 0.6823, 0.2656], ["O", 0.184, 0.2556, 0.1475], ["B", 0.5747, 0.7751, 0.7743], ["O", 0.8497, 0.685, 0.5022], ["O", 0.8157, 0.1719, 0.0094], ["O", 0.9022, 0.9955, 0.9937], ["O", 0.233, 0.757, 0.4219], ["B", 0.9056, 0.7561, 0.4274], ["O", 0.4551, 0.3448, 0.3954], ["O", 0.3199, 0.2156, 0.345], ["B", 0.6462, 0.9258, 0.8868], ["O", 0.046, 0.3984, 0.1847], ["O", 0.8848, 0.5097, 0.2487], ["O", 0.5204, 0.9778, 0.5702], ["O", 0.7864, 0.4737, 0.0023], ["Ga", 0.5796, 0.7031, 0.2195], ["O", 0.6092, 0.8805, 0.7778], ["O", 0.7485, 0.0223, 0.6246], ["O", 0.9868, 0.0151, 0.5305], ["B", 0.3884, 0.2617, 0.4227], ["O", 0.866, 0.8196, 0.7108], ["O", 0.1562, 0.4474, 0.4098], ["B", 0.3182, 0.2298, 0.9435], ["O", 0.1432, 0.7469, 0.2465], ["O", 0.5396, 0.9301, 0.9667], ["O", 0.3515, 0.145, 0.0131], ["O", 0.7233, 0.4801, 0.4339], ["Ga", 0.7883, 0.4127, 0.2994], ["O", 0.6677, 0.4014, 0.2068], ["Ga", 0.6479, 0.459, 0.5766], ["Ga", 0.3095, 0.6472, 0.4813], ["O", 0.074, 0.9546, 0.0889], ["O", 0.9469, 0.1045, 0.1443], ["O", 0.777, 0.4125, 0.669], ["O", 0.217, 0.2241, 0.8916]]}, "run_times": ["r²SCAN and HSE06 on the channel's crystal in our DFT code (8 atoms): 15 s on 16 vCPUs (AMD EPYC).", "melt, quench and vibrations of the glass with PET-MAD, 6 runs (125 atoms): 2,158 to 3,386 s each on 4 vCPUs (AMD EPYC).", "r²SCAN relaxation of the glass in our DFT code, 6 runs (125 atoms): 205 to 811 s each on 16 vCPUs (AMD EPYC, Intel Xeon).", "levels of the glass in our DFT code, once with HSE06 and twice with dielectric-dependent PBE0, 6 runs (125 atoms): 286 to 542 s each on 16 vCPUs (AMD EPYC).", "melt and quench of the insulator on the channel with PET-MAD, 10 runs (250 atoms): 810 to 1,609 s each on 16 vCPUs (AMD EPYC, Intel Xeon).", "r²SCAN relaxation of the stack in our DFT code, 10 runs (250 atoms): 189 to 366 s each on 16 vCPUs (AMD EPYC, Intel Xeon)."]}